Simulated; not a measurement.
{"formula": "AgPtSbS3", "space_group": "P2_12_12_1", "property": "refractive index and optical absorption", "method": {"name": "r²SCAN by independent particles, moved to HSE06's gap, without excitons, local fields, phonons or spin–orbit coupling", "program": "dft", "known_error": "In our tests on 54 crystals with direct gaps over 1.2 eV, it missed the refractive index measured below the gap by 3% on average, while Abbe numbers were about a quarter too high, and absorption near the edge was often only half the measured."}, "notes": ["If p, d or f levels of Pt and Sb form a band edge, spin–orbit coupling mixes them, which can brighten a weak or forbidden transition, though not one that parity forbids, and can shrink the spread between polarisations.", "The onsets share the error of HSE06's gap. In our tests on nine compounds of Pd, Pt or Ir without moments, none an oxide, fluoride or chloride, HSE06 missed the measured gap by 0.3 eV on average, either way.", "Coordinates of k are in the reciprocal axes of the conventional cell.", "The remaining notes are on the crystal's structure and ground state.", "r²SCAN puts Cu's and Ag's filled d levels too high, so such a compound's gap is typically 0.6 to 1.1 eV too narrow, and can close."], "caution": "Some of these results are doubtful; see the notes after them.", "structure": {"cell": {"a": 4.981, "b": 7.974, "c": 13.406}, "sites": [["Ag", "4a", 0.0443, 0.1394, 0.4407], ["Pt", "4a", 0.0153, 0.6112, 0.7458], ["Sb", "4a", 0.0199, 0.1511, 0.1297], ["S", "4a", 0.1854, 0.126, 0.9127], ["S", "4a", 0.2239, 0.356, 0.7121], ["S", "4a", 0.2159, 0.5941, 0.9019]], "relaxed_in": "r²SCAN", "starting_structure": "a calculated one from the Open Quantum Materials Database"}, "values": {"refractive_index_at_long_wavelengths": 3.18, "electronic_permittivity": 10.1, "refractive_index_at_589_nm": 4.08, "refractive_index_at_589_nm_by_polarisation": {"along a": 3.67, "along b": 4.02, "along c": 4.5}, "birefringence_at_long_wavelengths": 0.36, "birefringence_at_589_nm": 0.829, "abbe_number": null, "onset_of_direct_absorption_at_1_per_μm_eV": 1.81, "onset_above_band_gap_eV": 0.15, "onset_of_direct_absorption_at_10_per_μm_eV": 2.22, "direct_absorption_at_589_nm_per_μm": 5.9, "efficiency_of_an_ideal_solar_cell_0.5_μm_thick_by_direct_absorption_percent": 25.2}, "ground_state": {"method": "r²SCAN", "program": "dft", "energy_above_hull_meV_per_atom": 11, "magnetic_order": "none"}, "notes_on_the_results": {"notes": ["Every transition is moved up by 0.63 eV, which makes the least direct gap 1.68 eV, as in HSE06. The band gap in HSE06 is 1.66 eV, and without phonons nothing is absorbed between the two.", "The transition across r²SCAN's least direct gap, at a point near k = (0.26, 0, 0), is weak: its Kane energy 2|p|²/m is 0.10 eV, as a mean over polarisations (0.00 along a, 0.21 along b and 0.08 along c). The first transition at that point whose mean Kane energy is 1 eV or more lies 1.27 eV higher.", "Some polarisation reaches 1 per μm at 1.72 eV, and at 1.86 eV all of them do, a spread of 0.14 eV. By axis, it is first reached at 1.85 eV along a, 1.72 eV along b and 1.86 eV along c.", "Up to 9 eV, the mean ε₂, smoothed by 0.1 eV, has a peak of 12 at 3.2 eV.", "Light of 589 nm lies above the direct gap, so the index there is the real part of a complex one, which we haven't tested and which can change fast with the wavelength. The mean index rises by 0.2416 from 656 to 486 nm, for an Abbe number of 12.8, which doesn't count, since the crystal absorbs at or near those wavelengths.", "Sunlight (AM1.5G) offers 23.7 mA/cm² above the band gap of 1.66 eV, of which a film 500 nm thick on a mirror, with no reflection at its front, absorbs 20.2. With only the radiative loss of a perfect absorber with that gap, a film's efficiency would be 25.2%."]}, "run_times": {"this_property": ["HSE06 single point with band energies (24 atoms, 30 k-points, bands at 10 k-points): 59 s on 32 vCPUs (AMD EPYC).", "r²SCAN single point with independent-particle optics (24 atoms, 36 k-points, 18-point k-mesh for the optics, 260 bands, k·p interpolation between the k-points): 3.1 min on 4 vCPUs (AMD EPYC).", "r²SCAN single point with independent-particle optics (24 atoms, 36 k-points, 1 k-point for the optics, 55 empty bands): 86 s on 4 vCPUs (AMD EPYC).", "Together these used 50 vCPU-minutes."]}}